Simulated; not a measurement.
{"formula": "CaLaFeTiO6", "space_group": "Pc", "property": "electric field gradients and quadrupole couplings", "method": {"name": "r²SCAN+U (U = 2.5 eV on Fe and 1.4 eV on Ti)", "program": "dft", "known_error": "In our tests on 74 crystals, none a known magnet or with a U, 83 quadrupole couplings lay typically 10% from the measured ones, but small ones can be far off, and in four salts with nearly degenerate d orbitals Fe's Mössbauer splittings were mostly 1.6 to 3 times too large."}, "notes": ["The gradients are for atoms at rest. Vzz is the tensor's principal value of largest size. A coupling is the size of eQVzz/h, for the isotope's tabulated quadrupole moment Q (Stone, IAEA, INDC(NDS)-0833, 2021). A site's number counts its element's sites in the structure's order.", "The gradients are those of the magnetic state, whose order, uneven filling of the orbitals or slight distortion can give a site a gradient or an asymmetry that the structure's symmetry forbids. Where it makes a site's atoms differ, the largest is given. An NQR line leaves out the hyperfine field of that order, which would split it.", "The remaining notes are on the crystal's structure and ground state.", "In our tests on oxides, the gap in r²SCAN with a U missed measured ones by 0.5 eV on average, and was about as often too wide as too narrow.", "r²SCAN+U can choose the wrong magnetic order, or give one to a crystal that really has none."], "caution": "Some of these results are doubtful; see the notes after them.", "structure": {"cell": {"a": 5.474, "b": 5.533, "c": 9.497, "beta": 125.18}, "sites": [["Ca", "2a", 0, 0.2071, 0], ["La", "2a", 0.4849, 0.2808, 0.5007], ["Fe", "2a", 0.7397, 0.2508, 0.2497], ["Ti", "2a", 0.2419, 0.2497, 0.7516], ["O", "2a", 0.0672, 0.0318, 0.2889], ["O", "2a", 0.4032, 0.4649, 0.2071], ["O", "2a", 0.4827, 0.0372, 0.7122], ["O", "2a", 0.5682, 0.2658, 0.9963], ["O", "2a", 0.9227, 0.2293, 0.5038], ["O", "2a", 0.9966, 0.456, 0.7921]], "relaxed_in": "r²SCAN+U (U = 2.5 eV on Fe and 1.4 eV on Ti)", "starting_structure": "a calculated one from the Materials Project"}, "values": {"sites": {"Ca": {"Vzz_1e21_V_per_m2": -2.06, "asymmetry": 0.25, "isotope": "43Ca", "quadrupole_coupling_size_MHz": 2.03, "highest_NQR_line_MHz": 0.433}, "La": {"Vzz_1e21_V_per_m2": -10.6, "asymmetry": 0.53, "Vzz_axis": "at 42° to its shortest bond (to O)", "isotope": "139La", "quadrupole_coupling_size_MHz": 53.0, "highest_NQR_line_MHz": 11.0}, "Fe": {"Vzz_1e21_V_per_m2": 0.45, "asymmetry": 0.9}, "Ti": {"Vzz_1e21_V_per_m2": 0.49, "asymmetry": 0.85, "isotope": "49Ti", "quadrupole_coupling_size_MHz": 2.9, "highest_NQR_line_MHz": 0.574}, "O1": {"Vzz_1e21_V_per_m2": 2.88, "asymmetry": 0.17, "isotope": "17O", "quadrupole_coupling_size_MHz": 1.78, "highest_NQR_line_MHz": 0.531}, "O2": {"Vzz_1e21_V_per_m2": -2.75, "asymmetry": 0.99, "isotope": "17O", "quadrupole_coupling_size_MHz": 1.71, "highest_NQR_line_MHz": 0.452}, "O3": {"Vzz_1e21_V_per_m2": 2.8, "asymmetry": 0.22, "isotope": "17O", "quadrupole_coupling_size_MHz": 1.73, "highest_NQR_line_MHz": 0.515}, "O4": {"Vzz_1e21_V_per_m2": 2.69, "asymmetry": 0.76, "isotope": "17O", "quadrupole_coupling_size_MHz": 1.66, "highest_NQR_line_MHz": 0.458}, "O5": {"Vzz_1e21_V_per_m2": 3.01, "asymmetry": 0.31, "isotope": "17O", "quadrupole_coupling_size_MHz": 1.86, "highest_NQR_line_MHz": 0.549}, "O6": {"Vzz_1e21_V_per_m2": -2.72, "asymmetry": 0.95, "isotope": "17O", "quadrupole_coupling_size_MHz": 1.68, "highest_NQR_line_MHz": 0.449}}}, "ground_state": {"method": "r²SCAN+U", "program": "dft", "energy_above_hull_meV_per_atom": 13, "magnetic_order": "antiferromagnetic"}, "notes_on_the_results": {"notes": ["Where the asymmetry is near 1, Vzz's sign and axis say little."]}, "run_times": {"this_property": ["r²SCAN+U single point with electric field gradients (40 atoms, 96 k-points, spin-polarised): 2.2 min on 16 vCPUs (AMD EPYC)."]}}